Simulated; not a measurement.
{"property": "capture of carriers at a defect's level", "host": "anatase TiO₂", "formula": "TiO2", "space_group": "I4_1/amd", "defect": "Ge on a site of Ti", "symbol": "Ge_Ti", "level": "(+1/0)", "series": ["Capture at the levels of Ge_Ti in anatase TiO₂", "Capture at the (+1/0) level of Ge_Ti in anatase TiO₂, alone and with a neighbouring defect", "Capture at the (+1/0) level of defects on a site of Ti in anatase TiO₂", "Capture at the (+1/0) level of Ge on a cation's site, in several hosts"], "method": "Every value is calculated by DFT, and not measured, in our plane-wave PAW DFT code. Each is under its method's name: the screened hybrid HSE06; DD-r²SCAN, which is r²SCAN with a share of 1/ε∞ = 0.166 of unscreened exact exchange; the middle-range hybrid HISS; or plain r²SCAN, whose gap is too narrow. The cell has 162 sites, on r²SCAN's lattice, with one mean-value k-point and smooth cutoffs centred on 510 eV (HSE06 and HISS) and 540 eV (DD-r²SCAN and r²SCAN). Each charge's start came from a search of many sites, shapes and spins in r²SCAN and HSE06. HSE06 relaxed those starts. To find two states that a downhill path joins, one charge's structure is then given the other charge and relaxed. Each method relaxed both states at those spins, and followed each along the line through the minima, with closed shells kept unpolarised. Lower electronic states were searched for at both minima's structures, and not at the other points. The points take a looser SCF tolerance than the default, which moved a test's energy by under 0.2 meV. Where the carrier leaves its orbital on the defect, the difference of the two curves is extended as a straight line. Levels have Kumagai and Oba's correction (Phys. Rev. B 89, 195205), and count from that method's own band edges. The ions beyond the cell are added, as a second vibration that a point charge displaces, to the relaxation energies, Huang–Rhys factors, light, barriers and cross-sections. Cross-sections follow Alkauskas, Yan and Van de Walle (Phys. Rev. B 90, 075202), on each method's anharmonic curves. All take HSE06's electron–phonon coupling with the bands within 26 meV of the edge, uncorrected for the cell's charge, and a point charge's Sommerfeld factor at HSE06's harmonic mean mass. That analysis is by our own code. There is no spin–orbit coupling, dispersion term, vibrational entropy or narrowing of the gap by vibrations.", "lab_check": {"result": "This kind missed most of the marks that were set before it was compared with measurements. Only its levels passed. The figures are HSE06's, mostly for Si, Ge and GaN, and no gate oxide or silicon nitride was checked.", "levels": "Passed in HSE06 and DD-r²SCAN, and missed in the other two. 55 of 57 were found, and missed by 0.13 eV on average (10% of the gap), and by up to 0.67. DD-r²SCAN's missed by 0.13, HISS's by 0.18 and r²SCAN's by 0.28. Differences within a host missed by 0.14 eV, which is 90% of their mean size, though those over 0.2 eV had the right sign in 93% of pairs. The only three in oxides (Ga₂O₃ and ZnO) were all about 0.4 eV too shallow (34 to 71% of their depth). HSE06's gaps of GaN and AlN are 8% too narrow, and the other hybrids' 5 to 16% too wide. Oxides' gaps may be further off.", "relaxation_energies": "Missed. 20 were too large by 0.17 eV on average (53% of the measured mean), as an offset and not a factor, and the other hybrids' were larger still. In GaN about 0.07 eV of that comes from how the measured ones are defined. Changes within a host were good to 28%, and those over 0.1 eV had the right sign in 96% of pairs. Ten phonon energies were 37% too low, largely as they leave out the ions beyond the cell.", "light": "Missed. All 16 energies were too low, by 0.45 eV on average (17%; DD-r²SCAN's missed by 12% and HISS's by 11%) and by up to 1.3 in ZnO, though changes over 0.2 eV within a host all had the right sign. Ten widths in GaN were within 11% on average, but their order was unreliable.", "cross_sections": "Missed badly. 30 of 44 got a value. The 16 that release under three times their relaxation energy were off by a median factor of 10, and by up to 10⁵. The other 14 were off by a median factor of about 6,000, and by up to 10¹⁰ or more, nearly all too low, as were all 7 at attractive centres.", "barriers": "Missed. The cross-sections' own had a value for only 11, which missed by 0.02 eV on average, or as much as their size. Of the 16 classical barriers on the curves, 8 were under 0.1 eV, and the rest were 0.12 to 2.3 eV. So a high barrier or a small cross-section here doesn't show that the real capture is slow."}, "known_error": "A random sample, of 69 levels of 25 defects, was repeated in HSE06 in a cell about twice as large, at one k-point. In gaps over 2 eV the levels moved by 0.3% of the gap on average, the relaxation energies by 1.5% of their mean and the barriers by 5% of theirs. In narrower gaps those were 1.3%, 7% and 27%, the last mostly in a few cases. Cross-sections typically moved under twofold, but at worst by over 10⁵ (in Ge). By the later, fuller set of those repeats, about one in nine distances between the minima, and one in seven Huang–Rhys factors, moved by 10% or more. Searching 26 crossings in all coordinates changed their barriers by about 20% of their mean, and lowered 5 by over 0.1 eV. In a small cell, VASP's HSE06 repeated 172 sums of the two relaxation energies to 0.3% of their mean in the wider gaps, and to 0.5% in the narrower. In one more it ended in another electronic state, and was 55% higher. A barrier that rests on an extended curve is rough. Searching 47 defects again, with three times the random moves, found a state that was over 0.1 eV lower at 5 of their 154 stable charges (3%), all in oxides.", "definitions": "Q is the mass-weighted distance along the straight line from the higher charge's minimum (x = 0) to the lower's (x = 1). A charge's relaxation energy is its energy at the other's structure above its own minimum. Its phonon energy is from the cell's curvature along Q about that minimum, and its Huang–Rhys factor counts the phonons in its relaxation. A barrier on the curves is the least classical energy at which the two states meet, with the carrier at its band's edge. Tunnelling or a crossing off the line can make a real activation energy far lower, and a repulsive centre's field adds to it. Marcus's is (released − λ)²/4λ, for the mean relaxation energy λ, where the two are within twofold. A capture is inverted if it releases more than the final charge's relaxation energy. Light's energies are vertical ones, between the level and that band's edge. They're given where they lie in the gap and both charges keep the carrier on the defect, and don't show that it glows. A width is at half height, for a Gaussian. It takes one vibration along the line for all those in the cell, and so is narrower than they would give wherever soft and stiff ones both take part. A cross-section is for direct capture by many phonons alone, into one final structure, and is the coefficient over √(3kT/m), with the density-of-states mass. It leaves out capture through excited or hydrogen-like states, other vibrations, Auger capture and light, so a real one can be far larger. The carrier is taken to be in its band, though many oxides trap holes by themselves. A host's atom between the sites, with an empty site beside it, has sometimes just swung aside by about 1 Å, with its bonds whole. A small v is a vacancy.", "notes_with_values_in_HSE06_unless_they_name_another_method": ["In this host HSE06 traps a hole with no defect, about 0.51 eV from its band's edge. So a defect binds one only by as much as its level is deeper than that.", "Some of these results are doubtful; see the notes after them."], "band_gap_eV": {"HSE06": 3.68, "DD-r²SCAN": 3.97, "HISS": 4.47, "r²SCAN": 2.52}, "level_above_valence_band_eV": {"HSE06": 0.63, "DD-r²SCAN": 0.83, "HISS": 1.19, "r²SCAN": -0.02}, "distance_between_the_minima_u½Å": {"HSE06": 2.39, "DD-r²SCAN": 2.4, "HISS": 2.53, "r²SCAN": 1.83}, "longest_move_of_an_atom_Å": {"HSE06": 0.2, "DD-r²SCAN": 0.2, "HISS": 0.21, "r²SCAN": 0.15}, "part_of_each_relaxation_energy_from_ions_beyond_the_cell_eV": 0.24, "states": [{"charge": 1, "net_spin_μB": 1, "structure_in_HSE06": "One Ge lies on a 6-fold site of Ti, with 6 O at 1.83 to 1.97 Å.", "relaxation_is_a_rough_one_from_an_extended_curve_in": "HSE06, DD-r²SCAN, HISS and r²SCAN", "relaxation_energy_eV": {"HSE06": 1.07, "DD-r²SCAN": 1.12, "HISS": 1.55, "r²SCAN": 0.56}, "phonon_energy_meV": {"HSE06": 39, "DD-r²SCAN": 39, "HISS": 41, "r²SCAN": 31}, "Huang_Rhys_factor": {"HSE06": 24.0, "DD-r²SCAN": 25.0, "HISS": 34.0, "r²SCAN": 13.0}}, {"charge": 0, "net_spin_μB": 0, "structure_in_HSE06": "One Ge lies on a 6-fold site of Ti, with 6 O at 1.88 to 1.90 Å.", "relaxation_energy_eV": {"HSE06": 1.49, "DD-r²SCAN": 1.51, "HISS": 1.69, "r²SCAN": 1.03}, "phonon_energy_meV": {"HSE06": 46, "DD-r²SCAN": 47, "HISS": 47, "r²SCAN": 47}, "Huang_Rhys_factor": {"HSE06": 29.0, "DD-r²SCAN": 30.0, "HISS": 33.0, "r²SCAN": 19.0}}], "electron_capture": {"reaction": "Ge_Ti(+1) + e⁻ → Ge_Ti(0)", "centre": "attractive", "energy_released_eV": {"HSE06": 3.05, "DD-r²SCAN": 3.14, "HISS": 3.28, "r²SCAN": 2.54}, "Marcus's_barrier_eV": {"HSE06": 0.61, "DD-r²SCAN": 0.63, "HISS": 0.42, "r²SCAN": 0.96}, "emitted_light_eV": {"HSE06": 1.56, "DD-r²SCAN": 1.63, "HISS": 1.58, "r²SCAN": 1.51}, "its_width_at_0_K_eV": {"HSE06": 0.65, "DD-r²SCAN": 0.65, "HISS": 0.67, "r²SCAN": 0.62}, "doubts_on_the_cross_section": "An attractive centre often captures much faster through its hydrogen-like states.", "direct_multiphonon_cross_section_at_300_K_cm²": {"HSE06": 5.2e-21, "DD-r²SCAN": 2.4e-21, "HISS": 7e-21, "r²SCAN": 6.7e-21}, "its_range_among_the_hybrids_in_decades": 0.5, "in_HSE06": {"coupling_eV_per_u½Å": 0.0049, "coupling_taken_at": "Ge_Ti(+1)", "Sommerfeld_factor_at_300_K": 2.9, "coefficient_at_300_K_cm³_per_s": 6.6e-14, "cross_section_cm²": {"150 K": 1.4e-21, "450 K": 2.3e-20}, "its_activation_energy_near_300_K_eV": 0.08}}, "hole_capture": {"reaction": "Ge_Ti(0) + h⁺ → Ge_Ti(+1)", "centre": "neutral", "energy_released_eV": {"HSE06": 0.63, "DD-r²SCAN": 0.83, "HISS": 1.19, "r²SCAN": -0.02}, "barrier_rests_on_an_extended_curve_in": "HSE06, DD-r²SCAN, HISS and r²SCAN", "barrier_on_the_curves_eV": {"HSE06": 0.07, "DD-r²SCAN": 0.03, "HISS": 0.02}, "Marcus's_barrier_eV": {"HSE06": 0.08, "DD-r²SCAN": 0.04, "HISS": 0.03, "r²SCAN": 0.21}, "absorbed_light_that_frees_the_carrier_eV": {"HSE06": 2.11, "DD-r²SCAN": 2.34, "HISS": 2.88, "r²SCAN": 1.01}, "direct_multiphonon_cross_section_at_300_K_cm²": {"HSE06": 3.2e-15, "DD-r²SCAN": 1.2e-14, "HISS": 1e-14, "r²SCAN": 3.4e-17}, "its_range_among_the_hybrids_in_decades": 0.6, "in_HSE06": {"coupling_eV_per_u½Å": 0.04, "coupling_taken_at": "Ge_Ti(+1)", "Sommerfeld_factor_at_300_K": 1.0, "coefficient_at_300_K_cm³_per_s": 3.1e-08, "cross_section_cm²": {"150 K": 3.3e-15, "450 K": 3.5e-15}, "its_activation_energy_near_300_K_eV": 0.0}}, "agreement_between_methods": {"the_level_lies": {"in the gap's lower half": "HSE06, DD-r²SCAN and HISS", "outside the gap": "r²SCAN"}, "the_lower_barrier_on_the_curves_is": {"the hole's": "HSE06, DD-r²SCAN, HISS and r²SCAN"}, "the_electron's_capture_is": {"inverted": "HSE06, DD-r²SCAN, HISS and r²SCAN"}, "the_hole's_capture_is": {"not inverted": "HSE06, DD-r²SCAN, HISS and r²SCAN"}, "range_of_λ_among_the_hybrids_as_percent_of_its_mean": 24}, "atoms_in_HSE06": {"orbital_that_takes_the_carrier": "By Löwdin's projections at x = 0.5 and one k-point, which can make like atoms differ, it has 64% on O6 (mostly p) and 5% on O8 (mostly p), and 3% on the half of the atoms that is furthest from the defect.", "bonds_and_near_distances_that_change_most_Å_from_+1_to_0": ["Ti1–O6 2.302 → 2.025", "O6–Ti2 2.090 → 1.902", "Ti2–O10 1.828 → 1.981", "Ti1–O9 1.865 → 1.960", "O6–Ge1 1.973 → 1.903", "O1–Ge1 1.833 → 1.903"], "columns": "atom | place at x = 0, in Å from the defect's middle | move to x = 1, in Å | moments at x = 0 and 1, in μB | Bader charges likewise", "nearest_atoms": ["Ge1 | 0.00 0.00 0.00 | -0.12 0.00 0.03 | 0.01 0.00 | 2.62 2.62", "O1 | 1.78 0.00 0.42 | -0.04 0.00 -0.02 | 0.00 0.00 | -1.27 -1.25", "O2 | -0.03 0.00 -1.88 | -0.09 0.00 0.02 | 0.00 0.00 | -1.25 -1.25", "O3 | -0.15 -1.84 -0.34 | 0.04 -0.02 -0.01 | 0.04 0.00 | -1.25 -1.25", "O4 | -0.16 0.00 1.88 | 0.04 0.00 0.03 | 0.01 0.00 | -1.26 -1.25", "O5 | -0.15 1.85 -0.34 | 0.04 0.02 -0.01 | 0.04 0.00 | -1.25 -1.25", "O6 | -1.96 0.00 0.21 | -0.02 0.00 0.19 | 0.82 0.00 | -0.78 -1.25", "Ti1 | -2.00 0.01 2.51 | -0.01 0.00 -0.08 | 0.00 0.00 | 2.43 2.45", "Ti2 | -4.04 0.00 -0.02 | 0.20 0.00 0.03 | 0.00 0.00 | 2.43 2.45", "O7 | -3.84 -1.87 -0.39 | -0.06 -0.02 -0.01 | 0.04 0.00 | -1.22 -1.23", "O8 | -3.84 1.88 -0.39 | -0.06 0.02 -0.01 | 0.04 0.00 | -1.22 -1.23", "O9 | -2.00 0.00 4.38 | 0.01 0.00 0.01 | 0.00 0.00 | -1.20 -1.23", "O10 | -5.81 0.01 0.43 | 0.04 0.00 0.02 | 0.00 0.00 | -1.21 -1.23"]}, "curves_in_HSE06": {"columns": "x | Q in u½Å | the cell's energy in eV above its own minimum, of Ge_Ti(+1) | of Ge_Ti(0). Brackets mark a point that the curve leaves out, as one charge's electrons are changing their state there or before it, and a dash one that wasn't obtained.", "points": ["-1.53 | -3.65 | 2.614 | 6.742", "-1.14 | -2.72 | 1.410 | 5.003", "-0.75 | -1.80 | 0.607 | 3.497", "-0.38 | -0.90 | 0.149 | 2.247", "0.00 | 0.00 | 0.000 | 1.243", "0.25 | 0.60 | 0.062 | 0.725", "0.50 | 1.19 | 0.239 | 0.335", "0.75 | 1.79 | 0.490 | 0.087", "1.00 | 2.39 | (0.671) | 0.000", "1.32 | 3.15 | (0.835) | 0.159", "1.61 | 3.85 | – | 0.623", "1.90 | 4.54 | – | 1.426", "2.19 | 5.22 | – | 2.631"]}, "host_crystal": {"primitive_cell_Å": ["-3.7775 0.0000 0.0000", "0.0000 -3.7775 0.0000", "1.8888 1.8888 4.7904"], "supercell_matrix": [[2, -1, 2], [1, -2, -2], [4, 1, 1]], "nearest_image_Å": 12.8, "means_over_directions_in_r²SCAN": {"optical_permittivity": 6.02, "static_permittivity": 47.8, "mean_longitudinal_optical_phonon_meV": 100}, "masses_of_one_band_and_valley_in_HSE06": {"electron": {"density_of_states": 0.86, "harmonic_mean": 0.61}, "hole": {"density_of_states": 1.5, "harmonic_mean": 1.4}}}, "notes_on_the_results": {"notes_with_values_in_HSE06_unless_they_name_another_method": ["In r²SCAN the level lies outside the gap, so one of the two charges would give up its carrier to a band.", "With no defect, this host traps two holes in HSE06 as an O–O bond, and this level is little deeper than that, if at all. "]}, "run_times": ["HSE06 relaxation and search for lower electronic states in our DFT code, 3 runs (162 atoms): 27 to 28 s each on one H100.", "HSE06 in our DFT code: both charges' relaxations, the points of both curves, and the searches for lower electronic states (162 atoms): 188 s on one H100.", "HSE06 relaxation of the perfect supercell, and band edges in the primitive cell, in our DFT code (162 atoms): 15 s on one H100.", "HSE06 electron–phonon couplings with the band edges in our DFT code (162 atoms): 129 s on one H100.", "DD-r²SCAN in our DFT code: both charges' relaxations, the points of both curves, and the searches for lower electronic states (162 atoms): 223 s on one H100.", "DD-r²SCAN relaxation of the perfect supercell, and band edges in the primitive cell, in our DFT code (162 atoms): 18 s on one H100.", "HISS in our DFT code: both charges' relaxations, the points of both curves, and the searches for lower electronic states (162 atoms): 267 s on one H100.", "HISS relaxation of the perfect supercell, and band edges in the primitive cell, in our DFT code (162 atoms): 43 s on one H100.", "r²SCAN in our DFT code: both charges' relaxations, the points of both curves, and the searches for lower electronic states (162 atoms): 1,066 s on 32 vCPUs (AMD EPYC 9755).", "r²SCAN relaxation of the perfect supercell, and band edges in the primitive cell, in our DFT code (162 atoms): 27 s on 32 vCPUs (AMD EPYC 9755)."]}